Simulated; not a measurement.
{"formula": "Sr5Ga6O14", "space_group": "P2_1/c", "property": "point defect", "of": {"defect": "Li on Sr's site", "site": ["Sr", "4e", 0.1593, 0.09, 0.469]}, "method": {"name": "r²SCAN supercell at one k-point, searched from several starting structures in PBEsol, corrected for its size, and set against HSE06's band edges", "program": "VASP 6.6.1, with our DFT code for the band edges and the permittivity, and pydefect 0.10.1 for the correction", "known_error": "Twenty-four acceptors' levels were 0.26 eV from measured ones on average, and mostly too deep, and localised holes were up to 0.8 eV too deep; formation energies were 0.5 eV off for Schottky and Frenkel pairs, nearly all in halides, and a like calculation of neutral oxygen vacancies was 0.8 eV off."}, "notes": ["Places off the site weren't searched at a charge of −1, and so small an ion may lie lower at one. Only the nearest neighbours are listed, so longer bonds may be left out. HSE06 often makes so wide a gap too narrow, by a few tenths of an eV or, in the widest, by over 2 eV, so levels may lie further from one edge or both than is given, and one just inside the true gap may be missed. The edges' error also passes into the formation energies of charged states, and of those with a shallow or localised carrier.", "The remaining notes are on the crystal's structure and ground state.", "The measured crystal that matches it was made under high pressure, and may be only metastable at normal pressure.", "The gap in r²SCAN is typically 20 to 30% too narrow, by our tests."], "caution": "Some of these results are doubtful; see the notes after them.", "values": {"host_band_gap_eV": 4.76, "stable_charges": [0, -1], "further_charges_may_be_stable": true, "transition_levels": [{"charges": "0/-1", "above_valence_band_eV": 1.35, "below_conduction_band_eV": 3.41, "kind": "hole localised at the defect"}], "formation_energy_with_fermi_level_at_valence_band_top_eV": {"+1": 1.18, "0": 1.06, "-1": 2.41}, "formation_energy_with_fermi_level_in_mid_gap_eV": 0.03, "growth_for_these_energies": {"favours_the_defect": "most", "chemical_potentials_from_elements_at_0_K_eV": {"Li": -2.61, "Sr": -4.87}, "in_equilibrium_with": ["O₂ gas at 1000 K and 1 bar", "solid Sr₃Ga₄O₉ from the Materials Project", "solid LiGaO₂ from the Materials Project"]}, "unpaired_electrons": {"0": 1, "-1": 0}, "capture_of_a_carrier": {"charge_before": 0, "captures": "electron", "zero_phonon_line_eV": 3.41, "relaxation_energy_eV": 1.27, "mean_phonon_energy_meV": 50, "huang_rhys_factor": 25.4, "classical_barrier_to_nonradiative_capture_eV": 0.9, "emission_peak_if_radiative_eV": 2.14, "emission_width_at_300_K_eV": 0.69}}, "structure": {"cell": {"a": 8.156, "b": 8.191, "c": 10.894, "beta": 92.33}, "sites": [["Sr", "2a", 0, 0, 0], ["Sr", "4e", 0.1593, 0.09, 0.469], ["Sr", "4e", 0.4083, 0.7477, 0.0026], ["Ga", "4e", 0.1043, 0.7287, 0.7394], ["Ga", "4e", 0.2688, 0.0862, 0.753], ["Ga", "4e", 0.3867, 0.0598, 0.2122], ["O", "4e", 0.1015, 0.1816, 0.8377], ["O", "4e", 0.1058, 0.7208, 0.9056], ["O", "4e", 0.1633, 0.5774, 0.1618], ["O", "4e", 0.228, 0.5819, 0.6515], ["O", "4e", 0.3369, 0.2381, 0.6387], ["O", "4e", 0.4133, 0.0586, 0.3771], ["O", "4e", 0.4243, 0.0104, 0.8654]], "relaxed_in": "r²SCAN", "starting_structure": "a measured one from the Crystallography Open Database"}, "ground_state": {"method": "r²SCAN", "program": "our DFT code", "energy_above_hull_meV_per_atom": 4, "magnetic_order": "none"}, "notes_on_the_results": {"notes": ["Charges from +1 to −1 were calculated, in a supercell of 100 atoms whose images lie 11.6 Å apart. There, at one mean-value k-point, away from Γ, VASP relaxed ten defect structures with PBEsol, and then, with r²SCAN, the best at each charge that the defect held. A relaxation stops, often at its first step in the second functional, once it is predicted to gain under 4 meV more in the first or 8 meV in the second, and that gain is counted. One that runs out of steps may have up to 50 meV left. The size correction (after Kumagai and Oba) uses a static permittivity of 8.2 to 12.2 by axis. Of three sites it is on the one that is lowest at a charge of −1, by 1.15 and 1.41 eV in PBEsol. Its other charges were started only there, and on another site its levels may differ.", "Aligned by the mean electrostatic potential, HSE06's valence-band top lies 0.77 eV below r²SCAN's, and its conduction-band bottom 0.31 eV above r²SCAN's, whose gap is 3.68 eV with the supercell's settings. Unless it is said below, a deep level stays put while those edges move, so its depth changes by that edge's shift.", "At the level (0/−1) the hole is localised on a single O (one with 1 Ga, 1 Li and 2 Sr neighbours). Its energy is taken from the orbital that it empties, in the distorted cell with that orbital filled, since r²SCAN would spread it out, and moves with the valence-band top from r²SCAN to HSE06. It isn't known whether the defect can turn positive, since no starting structure put a second hole into the first one's distortion.", "At a charge of −1, it has 3 O at 1.85 to 2.04 Å, where Sr had 6 O at 2.35 to 2.82 Å (of which 3 O are now 2.86 to 3.55 Å away), and lies 0.9 Å off the site. At a charge of 0 the defect has the localised hole. 79% of its orbital is on one O, with 8% on another O nearby. The first O's bond to Ga, of 1.80 Å, lengthens by 0.07 Å, its bond to Li, of 1.85 Å, lengthens by 0.08 Å, and its 2 bonds to Sr, of 2.48 to 2.65 Å, lengthen by between 0.17 and 0.39 Å. The O moves 0.28 Å relative to those neighbours.", "At a charge of +1 it or the atoms near it can rearrange, but the best such structure that was found misses being stable by 0.12 eV where it comes nearest: it has 5 O at 1.93 to 2.42 Å, where Sr had 6 O at 2.35 to 2.82 Å (of which 1 O is now 3.50 Å away), and lies 0.8 Å off the site, and one O atom has moved 1.5 Å off its site.", "These energies put the crystal 4 meV per atom above its competing phases of other formulas, which is within the functional's error, so it is taken as level with them, which narrows the chemical potentials' range or fixes them.", "At a charge of 0 the defect can capture an electron from the conduction-band bottom, which frees 3.41 eV. The atoms then move, by 3.8 amu^½ Å in mass-weighted distance, and give 1.27 eV to phonons, so the emission peaks at 2.14 eV. Of that relaxation, 0.36 eV is the correction for the cell's size, mostly for the ions' polarisation beyond it. The motion and its forces are only those within the cell. By the forces that set off that motion, the phonons' mean energy is 50 meV, and so the Huang–Rhys factor is 25. That makes the band 0.59 eV wide at half its height in the cold, and 0.69 eV at 300 K. The two states' parabolas cross 0.90 eV up, which is the classical barrier to capture without light. Any error in HSE06's gap passes into these energies. Stiff modes rule the phonons' mean energy, so the Huang–Rhys factor is a lower bound. In our tests in GaN, this method's emission peaks were 0.15 to 0.9 eV too low.", "By this method a hole also traps itself in the perfect crystal, by 0.95 eV, so no more than the rest of its depth binds it to the defect.", "O₂ is taken as no richer than at 1000 K and 1 bar, and all else is at 0 K. With the Fermi level less than 2.35 eV below the conduction-band bottom its energy is below zero, so it would form until it had pushed the Fermi level back."]}, "run_times": {"this_property": ["Our DFT code, r²SCAN single point (50 atoms, 18 k-points): 12 s on 16 vCPUs (AMD EPYC).", "Our DFT code, HSE06 single point with band energies (50 atoms, 8 k-points, bands at 1 k-point): 2.8 min on 32 vCPUs (AMD EPYC).", "Our DFT code, r²SCAN single point with band energies (50 atoms, 36 k-points, bands at 4 k-points): 19 s on 16 vCPUs (AMD EPYC).", "Our DFT code, r²SCAN DFPT Γ-point phonons, permittivity and Born charges with their ground state (50 atoms, 18 k-points, further k-points of its own for the field's response): 5.1 min on 16 vCPUs (AMD EPYC).", "pydefect, finite-size charge corrections, 19 runs: 2 to 5 s each on 4 vCPUs, summing to 52 s.", "Its runs, timed or not, include those on the perfect crystal, and any on an element, but not those behind its hull of competing phases."]}}